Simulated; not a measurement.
{"property": "capture of carriers at a defect's level", "host": "wurtzite AlN", "formula": "AlN", "space_group": "P6_3mc", "defect": "C on a site of N next to a vacancy of Al", "symbol": "C_N–v_Al", "level": "(-2/-3)", "series": ["Capture at the levels of C_N–v_Al in wurtzite AlN", "Capture at the (-2/-3) level of C_N in wurtzite AlN, alone and with a neighbouring defect", "Capture at the (-2/-3) level of v_Al in wurtzite AlN, alone and with a neighbouring defect"], "method": "Every value is calculated by DFT, and not measured, in our plane-wave PAW DFT code. Each is under its method's name: the screened hybrid HSE06; DD-r²SCAN, which is r²SCAN with a share of 1/ε∞ = 0.236 of unscreened exact exchange; the middle-range hybrid HISS; or plain r²SCAN, whose gap is too narrow. The cell has 160 sites, on r²SCAN's lattice, with one mean-value k-point and smooth cutoffs centred on 480 eV (HSE06 and HISS) and 510 eV (DD-r²SCAN and r²SCAN). Each charge's start came from a search of many sites, shapes and spins in r²SCAN and HSE06, on an earlier build. HSE06 relaxed those starts. To find two states that a downhill path joins, one charge's structure is then given the other charge and relaxed. Each method relaxed both states at those spins, and followed each along the line through the minima, with closed shells kept unpolarised. Lower electronic states were searched for at both minima's structures, and not at the other points. The points take a looser SCF tolerance than the default, which moved a test's energy by under 0.2 meV. Where the carrier leaves its orbital on the defect, the difference of the two curves is extended as a straight line. Levels have Kumagai and Oba's correction (Phys. Rev. B 89, 195205), and count from that method's own band edges. The ions beyond the cell are added, as a second vibration that a point charge displaces, to the relaxation energies, Huang–Rhys factors, light, barriers and cross-sections. Cross-sections follow Alkauskas, Yan and Van de Walle (Phys. Rev. B 90, 075202), on each method's anharmonic curves. All take HSE06's electron–phonon coupling with the bands within 26 meV of the edge, uncorrected for the cell's charge, and a point charge's Sommerfeld factor at HSE06's harmonic mean mass. That analysis is by our own code. There is no spin–orbit coupling, dispersion term, vibrational entropy or narrowing of the gap by vibrations.", "lab_check": {"result": "This kind missed most of the marks that were set before it was compared with measurements. Only its levels passed. The figures are HSE06's, mostly for Si, Ge and GaN, and no gate oxide or silicon nitride was checked.", "levels": "Passed in HSE06 and DD-r²SCAN, and missed in the other two. 55 of 57 were found, and missed by 0.13 eV on average (10% of the gap), and by up to 0.67. DD-r²SCAN's missed by 0.13, HISS's by 0.18 and r²SCAN's by 0.28. Differences within a host missed by 0.14 eV, which is 90% of their mean size, though those over 0.2 eV had the right sign in 93% of pairs. The only three in oxides (Ga₂O₃ and ZnO) were all about 0.4 eV too shallow (34 to 71% of their depth). HSE06's gaps of GaN and AlN are 8% too narrow, and the other hybrids' 5 to 16% too wide. Oxides' gaps may be further off.", "relaxation_energies": "Missed. 20 were too large by 0.17 eV on average (53% of the measured mean), as an offset and not a factor, and the other hybrids' were larger still. In GaN about 0.07 eV of that comes from how the measured ones are defined. Changes within a host were good to 28%, and those over 0.1 eV had the right sign in 96% of pairs. Ten phonon energies were 37% too low, largely as they leave out the ions beyond the cell.", "light": "Missed. All 16 energies were too low, by 0.45 eV on average (17%; DD-r²SCAN's missed by 12% and HISS's by 11%) and by up to 1.3 in ZnO, though changes over 0.2 eV within a host all had the right sign. Ten widths in GaN were within 11% on average, but their order was unreliable.", "cross_sections": "Missed badly. 30 of 44 got a value. The 16 that release under three times their relaxation energy were off by a median factor of 10, and by up to 10⁵. The other 14 were off by a median factor of about 6,000, and by up to 10¹⁰ or more, nearly all too low, as were all 7 at attractive centres.", "barriers": "Missed. The cross-sections' own had a value for only 11, which missed by 0.02 eV on average, or as much as their size. Of the 16 classical barriers on the curves, 8 were under 0.1 eV, and the rest were 0.12 to 2.3 eV. So a high barrier or a small cross-section here doesn't show that the real capture is slow."}, "known_error": "A random sample, of 69 levels of 25 defects, was repeated in HSE06 in a cell about twice as large, at one k-point. In gaps over 2 eV the levels moved by 0.3% of the gap on average, the relaxation energies by 1.5% of their mean and the barriers by 5% of theirs. In narrower gaps those were 1.3%, 7% and 27%, the last mostly in a few cases. Cross-sections typically moved under twofold, but at worst by over 10⁵ (in Ge). By the later, fuller set of those repeats, about one in nine distances between the minima, and one in seven Huang–Rhys factors, moved by 10% or more. Searching 26 crossings in all coordinates changed their barriers by about 20% of their mean, and lowered 5 by over 0.1 eV. In a small cell, VASP's HSE06 repeated 172 sums of the two relaxation energies to 0.3% of their mean in the wider gaps, and to 0.5% in the narrower. In one more it ended in another electronic state, and was 55% higher. A barrier that rests on an extended curve is rough. Searching 61 defects again, with three times the random moves, found a lower state at 7 of their 183 stable charges (4%).", "definitions": "Q is the mass-weighted distance along the straight line from the higher charge's minimum (x = 0) to the lower's (x = 1). A charge's relaxation energy is its energy at the other's structure above its own minimum. Its phonon energy is from the cell's curvature along Q about that minimum, and its Huang–Rhys factor counts the phonons in its relaxation. A barrier on the curves is the least classical energy at which the two states meet, with the carrier at its band's edge. Tunnelling or a crossing off the line can make a real activation energy far lower, and a repulsive centre's field adds to it. Marcus's is (released − λ)²/4λ, for the mean relaxation energy λ, where the two are within twofold. A capture is inverted if it releases more than the final charge's relaxation energy. Light's energies are vertical ones, between the level and that band's edge. They're given where they lie in the gap and both charges keep the carrier on the defect, and don't show that it glows. A width is at half height, for a Gaussian. It takes one vibration along the line for all those in the cell, and so is narrower than they would give wherever soft and stiff ones both take part. A cross-section is for direct capture by many phonons alone, into one final structure, and is the coefficient over √(3kT/m), with the density-of-states mass. It leaves out capture through excited or hydrogen-like states, other vibrations, Auger capture and light, so a real one can be far larger. The carrier is taken to be in its band, though many oxides trap holes by themselves. A host's atom between the sites, with an empty site beside it, has sometimes just swung aside by about 1 Å, with its bonds whole. A small v is a vacancy.", "notes_with_values_in_HSE06_unless_they_name_another_method": ["Some of these results are doubtful; see the notes after them."], "band_gap_eV": {"HSE06": 5.59, "DD-r²SCAN": 6.65, "HISS": 6.62, "r²SCAN": 4.91}, "level_above_valence_band_eV": {"HSE06": 3.1, "DD-r²SCAN": 3.46, "HISS": 3.52, "r²SCAN": 2.56}, "distance_between_the_minima_u½Å": {"HSE06": 1.33, "DD-r²SCAN": 1.34, "HISS": 1.33, "r²SCAN": 1.21}, "longest_move_of_an_atom_Å": {"HSE06": 0.15, "DD-r²SCAN": 0.14, "HISS": 0.13, "r²SCAN": 0.14}, "part_of_each_relaxation_energy_from_ions_beyond_the_cell_eV": 0.2, "states": [{"charge": -2, "net_spin_μB": 0, "structure_in_HSE06": "A 4-fold site of Al is empty, 2.06 Å from the C.", "relaxation_energy_eV": {"HSE06": 0.62, "DD-r²SCAN": 0.67, "HISS": 0.73, "r²SCAN": 0.52}, "phonon_energy_meV": {"HSE06": 45, "DD-r²SCAN": 48, "HISS": 51, "r²SCAN": 44}, "Huang_Rhys_factor": {"HSE06": 11.0, "DD-r²SCAN": 12.0, "HISS": 12.0, "r²SCAN": 9.2}}, {"charge": -3, "net_spin_μB": 1, "structure_in_HSE06": "One C lies on a 4-fold site of N, with 3 Al at 1.88 to 1.90 Å. A 4-fold site of Al is empty, 1.99 Å from the C.", "relaxation_energy_eV": {"HSE06": 0.65, "DD-r²SCAN": 0.7, "HISS": 0.75, "r²SCAN": 0.55}, "phonon_energy_meV": {"HSE06": 46, "DD-r²SCAN": 49, "HISS": 52, "r²SCAN": 45}, "Huang_Rhys_factor": {"HSE06": 11.0, "DD-r²SCAN": 12.0, "HISS": 12.0, "r²SCAN": 9.6}}], "electron_capture": {"reaction": "C_N–v_Al(-2) + e⁻ → C_N–v_Al(-3)", "centre": "repulsive", "energy_released_eV": {"HSE06": 2.5, "DD-r²SCAN": 3.18, "HISS": 3.1, "r²SCAN": 2.35}, "Marcus's_barrier_eV": {"HSE06": 1.36, "DD-r²SCAN": 2.3, "HISS": 1.87, "r²SCAN": 1.52}, "emitted_light_eV": {"HSE06": 1.84, "DD-r²SCAN": 2.49, "HISS": 2.35, "r²SCAN": 1.8}, "its_width_at_0_K_eV": {"HSE06": 0.49, "DD-r²SCAN": 0.51, "HISS": 0.53, "r²SCAN": 0.46}, "absorbed_light_that_frees_the_carrier_eV": {"HSE06": 3.11, "DD-r²SCAN": 3.85, "HISS": 3.83, "r²SCAN": 2.87}, "doubts_on_the_cross_section": "In HSE06 the capture releases over three times its relaxation energy, where one vibration gives far too little, and other routes usually take over.", "direct_multiphonon_cross_section_at_300_K_cm²": {"HSE06": "under 1e-24", "DD-r²SCAN": "under 1e-24", "HISS": "under 1e-24", "r²SCAN": "under 1e-24"}, "in_HSE06": {"coupling_eV_per_u½Å": 0.0055, "coupling_taken_at": "C_N–v_Al(-3)", "Sommerfeld_factor_at_300_K": 0.00012}}, "hole_capture": {"reaction": "C_N–v_Al(-3) + h⁺ → C_N–v_Al(-2)", "centre": "attractive", "energy_released_eV": {"HSE06": 3.1, "DD-r²SCAN": 3.46, "HISS": 3.52, "r²SCAN": 2.56}, "barrier_rests_on_an_extended_curve_in": "r²SCAN", "barrier_on_the_curves_eV": {"HSE06": "over 2.5", "DD-r²SCAN": "over 2.5", "HISS": "over 2.5", "r²SCAN": "over 2.5"}, "Marcus's_barrier_eV": {"HSE06": 2.39, "DD-r²SCAN": "over 2.5", "HISS": "over 2.5", "r²SCAN": 1.9}, "emitted_light_eV": {"HSE06": 2.48, "DD-r²SCAN": 2.8, "HISS": 2.79, "r²SCAN": 2.03}, "its_width_at_0_K_eV": {"HSE06": 0.47, "DD-r²SCAN": 0.49, "HISS": 0.51, "r²SCAN": 0.44}, "absorbed_light_that_frees_the_carrier_eV": {"HSE06": 3.75, "DD-r²SCAN": 4.16, "HISS": 4.27, "r²SCAN": 3.11}, "doubts_on_the_cross_section": "In HSE06 the capture releases over three times its relaxation energy, where one vibration gives far too little, and other routes usually take over. An attractive centre often captures much faster through its hydrogen-like states.", "direct_multiphonon_cross_section_at_300_K_cm²": {"HSE06": "under 1e-24", "DD-r²SCAN": "under 1e-24", "HISS": "under 1e-24", "r²SCAN": "under 1e-24"}, "in_HSE06": {"coupling_eV_per_u½Å": 0.011, "coupling_taken_at": "C_N–v_Al(-2)", "Sommerfeld_factor_at_300_K": 47.0}}, "agreement_between_methods": {"the_level_lies": {"in the gap's upper half": "HSE06, DD-r²SCAN, HISS and r²SCAN"}, "the_lower_barrier_on_the_curves_is": {"the electron's": "HSE06, DD-r²SCAN, HISS and r²SCAN"}, "the_electron's_capture_is": {"inverted": "HSE06, DD-r²SCAN, HISS and r²SCAN"}, "the_hole's_capture_is": {"inverted": "HSE06, DD-r²SCAN, HISS and r²SCAN"}, "range_of_λ_among_the_hybrids_as_percent_of_its_mean": 16}, "atoms_in_HSE06": {"orbital_that_takes_the_carrier": "By Löwdin's projections at x = 0.5 and one k-point, which can make like atoms differ, it has 69% on C1 (mostly p), and 1% on the half of the atoms that is furthest from the defect.", "bonds_and_near_distances_that_change_most_Å_from_-2_to_-3": ["N3–Al5 2.656 → 2.396", "N1–N3 3.458 → 3.592", "N2–N3 3.464 → 3.591", "Al5–N5 1.981 → 2.063", "N3–C1 3.425 → 3.487", "Al3–C1 1.961 → 1.900", "Al2–C1 1.938 → 1.880", "Al1–C1 1.937 → 1.880", "N4–Al4 1.902 → 1.869"], "shortest_distances_between_a_vacancy's_neighbours_Å": ["N–C 3.38 → 3.38 (3.11 in the perfect crystal)", "N–C 3.39 → 3.37 (3.11 in the perfect crystal)", "N–C 3.43 → 3.49 (3.07 in the perfect crystal)", "N–N 3.44 → 3.48 (3.11 in the perfect crystal)", "N–N 3.46 → 3.59 (3.07 in the perfect crystal)", "N–N 3.46 → 3.59 (3.07 in the perfect crystal)"], "columns": "atom | place at x = 0, in Å from the defect's middle | move to x = 1, in Å | moments at x = 0 and 1, in μB | Bader charges likewise", "nearest_atoms": ["C1 | -0.85 -0.49 -0.32 | 0.06 0.03 0.05 | 0.00 0.62 | -1.77 -2.32", "Al1 | -2.29 0.59 0.40 | 0.03 -0.05 -0.04 | 0.00 0.06 | 2.46 2.45", "Al2 | -0.63 -2.28 0.39 | -0.03 0.05 -0.04 | 0.00 0.06 | 2.46 2.45", "Al3 | -0.66 -0.38 -2.27 | -0.01 -0.01 0.10 | 0.00 0.06 | 2.46 2.44", "N1 | 0.82 2.46 -0.32 | 0.02 0.04 0.00 | 0.00 0.02 | -2.38 -2.41", "N2 | 2.54 -0.52 -0.32 | 0.03 0.00 0.01 | 0.00 0.02 | -2.38 -2.41", "N3 | 0.82 0.47 2.51 | 0.02 0.01 0.15 | 0.00 0.01 | -2.40 -2.44", "N4 | -3.79 -0.39 -0.27 | -0.04 0.00 0.01 | 0.00 0.03 | -2.45 -2.48", "Al4 | -5.36 0.50 0.32 | 0.00 0.00 0.00 | 0.00 0.00 | 2.48 2.48", "Al5 | 0.84 0.49 5.17 | 0.00 0.00 -0.11 | 0.00 0.00 | 2.48 2.49", "N5 | 0.85 0.49 7.15 | 0.00 0.00 -0.03 | 0.00 0.00 | -2.48 -2.47"]}, "curves_in_HSE06": {"columns": "x | Q in u½Å | the cell's energy in eV above its own minimum, of C_N–v_Al(-2) | of C_N–v_Al(-3). Brackets mark a point that the curve leaves out, as one charge's electrons are changing their state there or before it, and a dash one that wasn't obtained.", "points": ["-2.34 | -3.11 | 2.606 | 5.081", "-1.73 | -2.31 | 1.408 | 3.397", "-1.15 | -1.53 | 0.609 | 2.097", "-0.57 | -0.76 | 0.146 | 1.113", "0.00 | 0.00 | 0.000 | 0.451", "0.25 | 0.33 | 0.027 | 0.254", "0.50 | 0.66 | 0.107 | 0.113", "0.75 | 1.00 | 0.238 | 0.028", "1.00 | 1.33 | 0.418 | 0.000", "1.56 | 2.07 | 0.996 | 0.144", "2.13 | 2.83 | 1.855 | 0.613", "2.69 | 3.58 | 2.972 | 1.427", "3.23 | 4.29 | 4.412 | 2.649"]}, "host_crystal": {"primitive_cell_Å": ["3.1071 0.0000 0.0000", "-1.5536 2.6908 0.0000", "0.0000 0.0000 4.9789"], "supercell_matrix": [[-4, 0, 0], [1, -2, 2], [2, 5, 0]], "nearest_image_Å": 12.4, "means_over_directions_in_r²SCAN": {"optical_permittivity": 4.24, "static_permittivity": 8.23, "mean_longitudinal_optical_phonon_meV": 113}, "masses_of_one_band_and_valley_in_HSE06": {"electron": {"density_of_states": 0.3, "harmonic_mean": 0.3}, "hole": {"density_of_states": 1.6, "harmonic_mean": 0.64}}}, "notes_on_the_results": {"notes_with_values_in_HSE06_unless_they_name_another_method": ["This C_N–v_Al(-2) lies 0.04 eV above the lowest that was found at that charge. The level between the two charges' lowest states is at 3.14 eV from the valence band's edge.", "At its own structure C_N–v_Al(-2) has a lower electronic state than the one whose values are given: by 0.04 eV in DD-r²SCAN (net spin 0 μB).", "In the search for starts this pair at -3 lay above its separated parts at every Fermi level, so there it isn't bound, and would last only while they can't move."]}, "run_times": ["HSE06 relaxation and search for lower electronic states in our DFT code, 3 runs (159 atoms): 19 to 33 s each on one H100.", "HSE06 in our DFT code: both charges' relaxations, the points of both curves, and the searches for lower electronic states (159 atoms): 147 s on one H100.", "HSE06 relaxation of the perfect supercell, and band edges in the primitive cell, in our DFT code (160 atoms): 16 s on one H200.", "HSE06 electron–phonon couplings with the band edges in our DFT code (159 atoms): 85 s on one H100.", "DD-r²SCAN in our DFT code: both charges' relaxations, the points of both curves, and the searches for lower electronic states (159 atoms): 330 s on one H100.", "DD-r²SCAN relaxation of the perfect supercell, and band edges in the primitive cell, in our DFT code (160 atoms): 17 s on one H200.", "HISS in our DFT code: both charges' relaxations, the points of both curves, and the searches for lower electronic states (159 atoms): 191 s on one H100.", "HISS relaxation of the perfect supercell, and band edges in the primitive cell, in our DFT code (160 atoms): 34 s on one H200.", "r²SCAN in our DFT code: both charges' relaxations, the points of both curves, and the searches for lower electronic states (159 atoms): 654 s on 32 vCPUs (Intel Xeon 6975P-C).", "r²SCAN relaxation of the perfect supercell, and band edges in the primitive cell, in our DFT code (160 atoms): 12 s on one H200."]}